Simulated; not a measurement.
{"formula": "AgSbCl6", "space_group": "C2/m", "property": "Bader charges", "method": {"name": "r²SCAN+rVV10, with Bader's analysis of the density", "program": "our DFT code", "known_error": "In our tests on over 100 crystals, our DFT code's and VASP's mean charges of an element differed by 0.01 e in the median, and by about 0.3 e at most, in perchlorates, where our DFT code's match a calculation with all the electrons."}, "notes": ["A Bader charge is not an oxidation state: in a salt it's usually smaller, and in an alloy it also counts how the atoms share the space.", "Our own script averages the atoms' charges, and gives any maximum of the density on a bond between two like atoms of a non-metal or metalloid to those atoms.", "The values leave out spin–orbit coupling.", "The remaining notes are on the crystal's structure and ground state.", "r²SCAN+rVV10 puts Cu's and Ag's filled d levels too high, so such a compound's gap is typically 1 to 2 eV too narrow, and can close."], "structure": {"cell": {"a": 6.429, "b": 10.663, "c": 6.267, "beta": 107.64}, "sites": [["Ag", "2a", 0, 0, 0], ["Sb", "2d", 0, 0.5, 0.5], ["Cl", "4i", 0.2593, 0, 0.7245], ["Cl", "8j", 0.2184, 0.3396, 0.7372]], "relaxed_in": "r²SCAN+rVV10", "starting_structure": "a calculated one from the Open Quantum Materials Database"}, "values": {"mean_charges_e": {"Ag": 0.69, "Sb": 2.31, "Cl": -0.5}, "mean_basin_volumes_Å3": {"Ag": 18.8, "Sb": 12.5, "Cl": 28.8}}, "ground_state": {"method": "r²SCAN+rVV10", "program": "our DFT code", "energy_above_hull_meV_per_atom": 17, "magnetic_order": "none"}, "notes_on_the_results": {"notes": ["The remaining notes are on the crystal's structure and ground state.", "The crystal lies 17 meV per atom above another structure of this formula, one built by analogy with a form of NaSbCl₆, in space group P4_2/m."]}, "run_times": {"this_property": ["Our DFT code, r²SCAN+rVV10 single point with Bader charges (8 atoms, 192 k-points): 30 s on 4 vCPUs (Intel Xeon)."]}}